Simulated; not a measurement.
{"formula": "SrMg2Au4", "space_group": "I4/mmm", "property": "Mössbauer parameters", "of": {"nucleus": "197Au"}, "method": {"name": "r²SCAN", "program": "dft", "known_error": "Those of linear gold(I) were 11 to 38% too small, and those of square-planar gold(III) up to 1.9 mm/s off, most of all where the measured one is near zero."}, "notes": ["Spin–orbit coupling is left out, which can move the gradients at and beside Au. In our tests it moved some heavy elements' by next to nothing, and Bi's in Bi₂Se₃ by over half.", "The line was fitted to shifts from −1.47 to +2.45 mm/s, so one outside that range may be further off."], "values": {"sites": {"Au": {"isomer_shift_mm_per_s": null, "quadrupole_splitting_mm_per_s": 1.77, "Vzz_1e21_V_per_m2": 15.5, "asymmetry": 0.7, "Vzz_axis": "at right angles to c (towards a neighbouring Sr)"}}}, "structure": {"cell": {"a": 7.126, "c": 5.651}, "sites": [["Sr", "2a", 0, 0, 0], ["Mg", "4d", 0, 0.5, 0.25], ["Au", "8h", 0.3029, 0.3029, 0]], "relaxed_in": "r²SCAN", "starting_structure": "a calculated one from the Alexandria database"}, "ground_state": {"method": "r²SCAN", "program": "dft", "energy_above_hull_meV_per_atom": 22, "magnetic_order": "none"}, "notes_on_the_results": {"notes": ["The parameters are for atoms at rest. Velocities are for the γ ray of 77.3 keV. The splitting has the sign of eQVzz, for the ground level's tabulated quadrupole moment Q of +547 mb (Stone, IAEA, INDC(NDS)-0833, 2021).", "At Au the isomer shift comes out as +4.33 mm/s.", "At Au, a coarser mesh of k-points changes the quadrupole splitting by 0.10 mm/s.", "By Löwdin's projections in the DFT code, Au's d orbitals hold 9.77 electrons, and dxy + dx²−y² − (dxz + dyz)/2 − dz² is +0.01, with z along the axis of Vzz. These counts move charge from anions to cations, so they compare only between sites with like neighbours, and to about 0.03 electron. A positive imbalance makes Vzz more positive, but uneven p orbitals, which aren't counted, often outweigh it.", "The isomer shift is against a source in Pt, from the density at the nucleus by a straight line that is fitted to the measured shifts of 12 sites. It misses those by nearly a fifth of their range, so the shift isn't given as a value."]}, "run_times": {"this_property": ["r²SCAN single point with electric field gradients (7 atoms, 2,560 k-points): 59 s on 4 vCPUs (Intel Xeon).", "r²SCAN single point with electric field gradients on a coarser k-mesh as a check (7 atoms, 11×11×11 k-mesh): 65 s on 4 vCPUs (Intel Xeon).", "r²SCAN single point (7 atoms, 9×9×9 k-mesh): 19 s on 4 vCPUs (AMD EPYC).", "Together these used 9.5 vCPU-minutes."]}}